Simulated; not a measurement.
{"formula": "Zr2CoSi2", "space_group": "C2/m", "property": "a calculation that gave no result", "of": {"calculation": "a search for hops in a learned potential", "settings": {"ion": "Si", "by": "vacancy"}}, "method": {"name": "a search for hops in a learned potential, for the crystal as relaxed in r²SCAN", "program": "UPET 0.3.1, and the DFT code"}, "notes": ["The remaining notes are on the crystal's structure and ground state.", "r²SCAN can give a metal moments that are too large, or that the real one lacks, and can choose the wrong order."], "structure": {"cell": {"a": 9.845, "b": 3.911, "c": 9.452, "beta": 118.49}, "sites": [["Zr", "4i", 0.001, 0, 0.1744], ["Zr", "4i", 0.187, 0, 0.6007], ["Co", "4i", 0.2755, 0, 0.127], ["Si", "4i", 0.3548, 0, 0.9303], ["Si", "4i", 0.4876, 0, 0.6232]], "relaxed_in": "r²SCAN", "starting_structure": "a calculated one from the Materials Project"}, "ground_state": {"method": "r²SCAN", "program": "dft", "energy_above_hull_meV_per_atom": 0, "magnetic_order": "antiferromagnetic"}, "notes_on_the_results": {"notes": ["No barrier is given for Si by vacancies, since the lowest path that was found between Si's own sites needs a hop of 3.52 Å, while Co's lie 2.26 Å from them, so that a cycle of jumps through those, which isn't tried, may be lower. So DFT had no sound path to calculate. The search ran in the learned potential PET-OMat, in a supercell of 60 atoms that repeats every 9.5 Å, with the crystal's lattice held. The vacancy and its saddles were then relaxed again in a cell of 240 atoms (15.3 Å), whose energies are given. The vacancy is lowest at Si1. It is 0.15 eV higher at Si2. Energies are counted from the vacancy's lowest form. The vacancy's lowest hops are one from Si1 to Si1, of 2.51 Å along [201], with its saddle at 1.05 eV; one from Si2 to Si2, of 2.45 Å in the ac plane, at 1.22 eV; one from Si1 to Si1, of 3.52 Å, at 3.29 eV; one from Si1 to Si2, of 3.71 Å along [1 0 −2], at 4.56 eV; one from Si1 to Si2, of 3.91 Å, at 4.57 eV. Of 13 candidate hops, 6 were followed to a saddle, and 1 of those proved to be several hops in a row. The search dropped 7 of the 13 beforehand, for lying over about 5 eV halfway or for sliding to another resting place. As the potential relaxes them, without DFT, the hops that it followed to a saddle cross the crystal in the ab plane at 3.29 eV, which fails a check and may be far off. That figure doesn't count as a value. Every barrier, place, length and energy here, but the perfect crystal's, comes from structures that the learned potential relaxed and DFT didn't. Within one search, any second potential only recalculates the energies, with no atom moved, and its figures aren't given here."]}, "run_times": {"this_calculation": ["The learned potential PET-OMat, relaxations and nudged elastic bands for a vacancy's hops, then single points of the smaller cell in MACE-MPA-0 (59 atoms, at least 6 paths, minima and saddles relaxed again with 239 atoms): 9.8 min on 16 vCPUs (Intel Xeon)."]}}